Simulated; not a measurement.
{"formula": "Rb2KInF6", "space_group": "Fm-3m", "property": "electric field gradients and quadrupole couplings", "method": {"name": "r²SCAN", "program": "dft", "known_error": "In our tests on 74 crystals, 83 quadrupole couplings of various elements lay typically 10% from the measured ones, and within 25% four times in five, though small ones can be far off."}, "notes": ["The gradients are for atoms at rest. Vzz is the tensor's principal value of largest size.", "Spin–orbit coupling is left out, which can move the gradients at and beside In. In our tests it moved some heavy elements' by next to nothing, and Bi's in Bi₂Se₃ by over half.", "The remaining notes are on the crystal's structure and ground state.", "A real form can lie above another if it is made at high pressure or temperature. DFT can also misrank two forms, as r²SCAN puts rutile above anatase, and hcp Co above bcc.", "The gap of a halide in r²SCAN is typically 25 to 35% too narrow, by our tests."], "values": {"sites": {"Rb": {"Vzz_1e21_V_per_m2": 0.0}, "K": {"Vzz_1e21_V_per_m2": 0.0}, "In": {"Vzz_1e21_V_per_m2": 0.0}, "F": {"Vzz_1e21_V_per_m2": 5.8, "asymmetry": 0.0, "Vzz_axis": "along ⟨100⟩ (towards a neighbouring In)"}}}, "structure": {"cell": {"a": 9.121}, "sites": [["Rb", "8c", 0.25, 0.25, 0.25], ["K", "4a", 0, 0, 0], ["In", "4b", 0.5, 0.5, 0.5], ["F", "24e", 0.2729, 0, 0]], "relaxed_in": "r²SCAN", "starting_structure": "a measured one from the Crystallography Open Database"}, "ground_state": {"method": "r²SCAN", "program": "dft", "energy_above_hull_meV_per_atom": 15, "magnetic_order": "none"}, "notes_on_the_results": {"notes": ["Among the atoms of F, Vzz lies along 3 different directions.", "By Löwdin's projections, F's p orbital along the axis of Vzz holds 1.84 electrons, and the two across it 1.95 each on average. These counts move charge from anions to cations, so they compare only between sites with like neighbours, and to about 0.03 electron. In our tests an imbalance of under 0.2 electron followed the gradient poorly.", "The remaining notes are on the crystal's structure and ground state.", "The crystal lies 15 meV per atom above another structure of this formula, a measured one (COD 1529484) in space group P2_1/c."]}, "run_times": {"this_property": ["r²SCAN single point with electric field gradients (10 atoms, 6×6×6 k-mesh): 6 s on 4 vCPUs (AMD EPYC).", "r²SCAN single point (10 atoms, 6×6×6 k-mesh): 7 s on 4 vCPUs (AMD EPYC).", "Together these used 52 vCPU-seconds."]}}